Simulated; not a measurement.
{"formula": "CuCo(PO4)2", "space_group": "P2_1/m", "property": "electric field gradients and quadrupole couplings", "method": {"name": "r²SCAN+U (U = 3 eV on Cu and 2.3 eV on Co)", "program": "dft", "known_error": "In our tests on 74 crystals, none a known magnet or with a U, 83 quadrupole couplings lay typically 10% from the measured ones, but small ones can be far off, and in four salts with nearly degenerate d orbitals Fe's Mössbauer splittings were mostly 1.6 to 3 times too large."}, "notes": ["The gradients are for atoms at rest. Vzz is the tensor's principal value of largest size. A coupling is the size of eQVzz/h, for the isotope's tabulated quadrupole moment Q (Stone, IAEA, INDC(NDS)-0833, 2021). A site's number counts its element's sites in the structure's order.", "The gradients are those of the magnetic state, whose order, uneven filling of the orbitals or slight distortion can give a site a gradient or an asymmetry that the structure's symmetry forbids. Where it makes a site's atoms differ, the largest is given. An NQR line leaves out the hyperfine field of that order, which would split it.", "The remaining notes are on the crystal's structure and ground state.", "In our tests on oxides, the gap in r²SCAN with a U missed measured ones by 0.5 eV on average, and was about as often too wide as too narrow.", "r²SCAN+U can choose the wrong magnetic order, or give one to a crystal that really has none."], "caution": "Some of these results are doubtful; see the notes after them.", "values": {"sites": {"Cu": {"Vzz_1e21_V_per_m2": -16.7, "asymmetry": 0.33, "Vzz_axis": "at 82° to its shortest bond (to O)", "isotope": "63Cu", "quadrupole_coupling_size_MHz": 89.0, "highest_NQR_line_MHz": 45.3}, "Co": {"Vzz_1e21_V_per_m2": 14.9, "asymmetry": 0.75, "isotope": "59Co", "quadrupole_coupling_size_MHz": 151, "highest_NQR_line_MHz": 30.5}, "P1": {"Vzz_1e21_V_per_m2": 1.9, "asymmetry": 0.66}, "P2": {"Vzz_1e21_V_per_m2": -2.95, "asymmetry": 0.87}, "O1": {"Vzz_1e21_V_per_m2": 8.81, "asymmetry": 0.2, "isotope": "17O", "quadrupole_coupling_size_MHz": 5.46, "highest_NQR_line_MHz": 1.62}, "O2": {"Vzz_1e21_V_per_m2": -13.5, "asymmetry": 0.86, "isotope": "17O", "quadrupole_coupling_size_MHz": 8.33, "highest_NQR_line_MHz": 2.25}, "O3": {"Vzz_1e21_V_per_m2": 8.67, "asymmetry": 0.59, "isotope": "17O", "quadrupole_coupling_size_MHz": 5.37, "highest_NQR_line_MHz": 1.52}, "O4": {"Vzz_1e21_V_per_m2": 11.0, "asymmetry": 0.77, "isotope": "17O", "quadrupole_coupling_size_MHz": 6.84, "highest_NQR_line_MHz": 1.88}, "O5": {"Vzz_1e21_V_per_m2": -11.9, "asymmetry": 0.65, "isotope": "17O", "quadrupole_coupling_size_MHz": 7.38, "highest_NQR_line_MHz": 2.07}, "O6": {"Vzz_1e21_V_per_m2": 9.25, "asymmetry": 0.4, "isotope": "17O", "quadrupole_coupling_size_MHz": 5.73, "highest_NQR_line_MHz": 1.67}}}, "structure": {"cell": {"a": 4.887, "b": 5.86, "c": 10.012, "beta": 95.73}, "sites": [["Cu", "2e", 0.1437, 0.25, 0.1928], ["Co", "2e", 0.4409, 0.25, 0.7057], ["P", "2e", 0.6062, 0.25, 0.4006], ["P", "2e", 0.9515, 0.25, 0.8919], ["O", "2e", 0.2513, 0.25, 0.8732], ["O", "2e", 0.2891, 0.25, 0.366], ["O", "2e", 0.6565, 0.25, 0.5522], ["O", "2e", 0.9035, 0.25, 0.0413], ["O", "4f", 0.2255, 0.5557, 0.1814], ["O", "4f", 0.2712, 0.537, 0.6623]], "relaxed_in": "r²SCAN+U (U = 3 eV on Cu and 2.3 eV on Co)", "starting_structure": "a calculated one from the Alexandria database"}, "ground_state": {"method": "r²SCAN+U", "program": "dft", "energy_above_hull_meV_per_atom": 105, "magnetic_order": "antiferromagnetic", "kind_of_order_is_decided_in_this_method": false}, "notes_on_the_results": {"notes": ["By Löwdin's projections, Cu's d orbitals hold 9.16 electrons, and dxy + dx²−y² − (dxz + dyz)/2 − dz² is −0.73, with z along the axis of Vzz. These counts move charge from anions to cations, so they compare only between sites with like neighbours, and to about 0.03 electron. A positive imbalance makes Vzz more positive, but uneven p orbitals, which aren't counted, often outweigh it.", "Where the asymmetry is near 1, Vzz's sign and axis say little.", "The remaining notes are on the crystal's structure and ground state.", "The electrons with a U may settle in several states, and this is the lowest that a search found in this cell."]}, "run_times": {"this_property": ["r²SCAN+U single point with electric field gradients (48 atoms, 75 k-points, spin-polarised): 97 s on 16 vCPUs (AMD EPYC).", "r²SCAN+U single point (48 atoms, 75 k-points, spin-polarised): 2.0 min on 16 vCPUs (AMD EPYC).", "Together these used 59 vCPU-minutes."]}}